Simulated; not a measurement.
{"step": "Si3H8* → SiH3SiH2* + SiH3*", "face": "C54-TiSi₂(111)", "about": "Part of a network of reactions for the thermal atomic layer deposition of TiSi2 on itself. The slab was cut from the crystal at rev-vdW-DF2's lattice (a = 4.805, b = 8.267, c = 8.541 Å), and is 6.9 Å thick, with its lowest 42% of atoms held and Si outermost. In rev-vdW-DF2 it had the lowest surface energy of 26 endings of 9 low-index faces that aren't polar, each in its smallest cell, at chemical potentials midway between those of the film's equilibria with its two neighbouring solids. In rev-vdW-DF2's tests of this slab with Cl, CO and an adatom, a finer k-mesh than the energies' moved an energy of adsorption by up to 0.01 eV (1.1%), a wider cell (where the site was the same) by 0.006 eV (0.5%), and more held layers by 0.04 eV (3.5%), where the percentages are of those energies' mean size. The film is taken to be this form of the crystal, though it may grow in another, or be amorphous.", "method": "Plane-wave PAW DFT in our DFT code. rev-vdW-DF2 made the structures and vibrations, from starts that learned potentials proposed, and r²SCAN+rVV10, optB88-vdW and RPBE are single points on those structures. optB88-vdW is close kin to rev-vdW-DF2, so their agreement shows little, and RPBE has no dispersion, so it binds large fragments too weakly. A star marks what is adsorbed. Each fragment is alone in its cell on a clean face, where a film that grows is crowded and rough. Energies are electronic, with no zero-point energy unless they say so. The slab is Ti24Si48, with its lowest 30 atoms held, in a cell of 1.36 nm² by 25 Å, with a dipole correction. Its k-mesh is 2×2 shifted for structures and 3×3 for energies, which are extrapolated from a Gaussian smearing of 0.2 eV. Each energy had a search for lower electronic states. rev-vdW-DF2's also tested for a magnet, and the other methods have spin only where it found one. Wavenumbers are with the slab held still, so by the reduced mass the stretch of a bond to one of its atoms is too low, by up to about half where that atom is much the lighter. Reactants and products are each at their lowest found, and apart, from runs that aren't among those timed here. For a metal complex that any cycle doses, a whole silane, H2, O2, O3 and N2O, that is only among the forms in which it lands from the gas. Free molecules and solids were relaxed in rev-vdW-DF2 too, in cells and meshes of their own, and each method has one cutoff for them and the slab. Atoms count as bonded within 1.22 times the sum of their covalent radii plus 0.1 Å, and hollows of different stacking aren't told apart.", "search": "The learned potential PET-MAD began 18 scans and 40 guesses with the bonds half made, and refined the lowest, which it also tried at 24 other places. Another learned potential climbed from 32 copies of the lowest tops. DFT tried 2 of the lowest paths, and a lower one may exist. Moves between sites and conformers are taken to be faster than the step. One calculator jumped between all these structures, which is the likely cause of any warning on its trajectory's energy.", "known_errors": ["Against 15 barriers of small molecules on Ru, Rh, Ir and NiAl, derived from measurements (three are those of functionals that match molecular beams, one of them RPBE), the mean absolute error was 0.41 eV (46% of the mean size) in rev-vdW-DF2, 0.50 (55%) in r²SCAN+rVV10, 0.35 (39%) in optB88-vdW and 0.16 (18%) in RPBE. On average rev-vdW-DF2 put the 7 from the gas 0.56 eV (77%) too low, the 5 splittings on the surface 0.29 eV (31%) too low and the 3 recombinations 0.28 eV (22%) too high. In rev-vdW-DF2, 29 differences between them of over 0.2 eV (0.87 on average) were 58% off, and 86% had the right sign. So rev-vdW-DF2 missed our pass mark (0.2 eV and 25%, with differences under 50% off and 85% right in sign). RPBE met it. Trends between faces are barely tested. No measured case had a halogen, a precursor or a large ligand, or was on Mo or a silicide.", "A random 162 steps were searched again on PET-MAD alone, about three times as hard and from another seed. In rev-vdW-DF2 its top was over 0.1 eV lower (about 14% of a typical barrier) in 24, and that much higher in 11. Only 10 of the lower ones were converged saddles that lead to the products, and those were at most 0.5 eV lower.", "As a test of the program alone, VASP made r²SCAN+rVV10 single points on the same structures for 1099 steps of smaller fragments without spin. Its barriers differed from our DFT code's by a mean 0.004 eV (0.6% of their mean size), and by at most 0.03."], "outcome": "The top is a saddle that was converged on DFT's forces, with a negative curvature along its mode. DFT relaxations from its two sides gave the structures before and after it. Those could stop at 0.05 eV/Å, so either may be a shelf and no true minimum.", "top_above_the_reactants_eV": {"rev-vdW-DF2": 0.29, "r²SCAN+rVV10": 0.34, "optB88-vdW": 0.31, "RPBE": 0.31, "range": "0.05 eV, 16% of their mean size (0.05 eV without RPBE)"}, "top_above_the_free_molecule_eV": {"rev-vdW-DF2": -0.51, "r²SCAN+rVV10": -0.48, "optB88-vdW": -0.39, "RPBE": 0.73, "range": "1.24 eV, 235% of their mean size (0.12 eV without RPBE)", "signs": "differ, but only by RPBE's"}, "reaction_energy_eV": {"rev-vdW-DF2": -0.29, "r²SCAN+rVV10": -0.32, "optB88-vdW": -0.32, "RPBE": -0.48, "range": "0.19 eV, 54% of their mean size (0.03 eV without RPBE)", "signs": "agree"}, "rates": {"about": "By transition-state theory, at kT/h over the highest in free energy of the top and the two sides, with no tunnelling, diffusion or count of equivalent paths. Where two fragments meet, a constant is per site, and is to be multiplied by both coverages. The adsorbate's atoms vibrate harmonically on a rigid slab, with imaginary modes and those under 50 cm⁻¹ raised to that, which understates the entropy of what is loosely bound.", "°C": [200, 300, 400], "forward": {"rev-vdW-DF2_zero_point_change_to_the_top_eV": 0.01, "rev-vdW-DF2_prefactor_over_the_top_at_300_°C_per_s": "3.2e+12", "log10_rate_constant_per_s": {"rev-vdW-DF2": [9.3, 9.8, 10.2], "r²SCAN+rVV10": [8.7, 9.4, 9.9], "optB88-vdW": [9.1, 9.7, 10.1], "RPBE": [9.1, 9.7, 10.1], "range": [0.6, 0.4, 0.3], "range_without_RPBE": [0.6, 0.4, 0.3]}}, "backward": {"rev-vdW-DF2_zero_point_change_to_the_top_eV": -0.03, "rev-vdW-DF2_prefactor_over_the_top_at_300_°C_per_s": "1.2e+12", "log10_rate_constant_per_s": {"rev-vdW-DF2": [6.2, 7.2, 7.9], "r²SCAN+rVV10": [5.4, 6.6, 7.4], "optB88-vdW": [5.7, 6.8, 7.6], "RPBE": [4.0, 5.4, 6.4], "range": [2.2, 1.8, 1.5], "range_without_RPBE": [0.8, 0.6, 0.5]}}, "from_the_gas": {"about": "Of an ideal gas that is trapped at every collision, and then either leaves or takes this step, on 15 sites a nm².", "collisions_per_site_and_s_at_10_Pa": [8400.0, 7600.0, 7000.0], "log10_chance_per_collision": {"rev-vdW-DF2": [-0.6, -1.3, -1.9], "r²SCAN+rVV10": [-0.8, -1.6, -2.1], "optB88-vdW": [-1.7, -2.3, -2.8], "RPBE": [-13.7, -12.2, -11.2], "range": [13.1, 10.9, 9.3], "range_without_RPBE": [1.1, 1.0, 0.9]}}}, "in_rev-vdW-DF2": {"apart": {"Si3H8*": "Si to 1 Si and 1 Ti; H to 1 Si and 1 Ti; H to 1 Ti", "SiH3SiH2*": "Si to 1 Si and 1 Ti; H to 1 Ti", "SiH3*": "Si to 1 Si and 1 Ti; H to 1 Ti"}, "along_the_path": {"before": {"eV_against_the_top_on_the_structures_mesh": -0.25, "parting_Si5–Si8_Å": 2.8, "bonded": "Si to 1 Si and 1 Ti; H to 1 Ti (×2); Si to 2 Si and 1 Ti"}, "top": {"eV_against_the_top_on_the_structures_mesh": 0.0, "parting_Si5–Si8_Å": 3.38, "bonded": "Si to 1 Si and 1 Ti (×2); H to 1 Ti (×2)"}, "after": {"eV_against_the_top_on_the_structures_mesh": -0.56, "parting_Si5–Si8_Å": 4.33, "bonded": "Si to 1 Si and 1 Ti (×2); H to 1 Ti (×2)"}}, "at_the_top": {"bonds_to_the_slab_Å": {"Si5–Si(s)": [2.37], "Si5–Ti(s)": [2.84], "H7–Ti(s)": [2.05], "Si8–Ti(s)": [2.53], "Si8–Si(s)": [2.73], "H10–Ti(s)": [1.94]}, "own_bonds_Å": {"Si1–H2": 1.5, "Si1–H3": 1.5, "Si1–H4": 1.5, "Si1–Si5": 2.35, "Si5–H6": 1.5, "Si5–H7": 1.55, "Si8–H9": 1.51, "Si8–H10": 1.61, "Si8–H11": 1.51}, "bader_charge_e": -0.42, "bader_charges_e": {"Si1": 1.96, "Si5": 1.06, "Si8": 1.66}, "work_function_eV": {"clean": 4.68, "with_it": 4.51}, "d_band_centre_of_the_bonded_atoms_when_clean_eV": 1.13, "largest_move_of_a_slab_atom_Å": 0.26, "wavenumbers_cm-1": "131i 58 70 113 123 146 162 243 251 335 410 436 468 480 504 542 640 647 705 841 896 900 949 957 1128 1433 1791 2031 2055 2095 2116 2134 2147", "structure_Å": "Si1 0.00 0.00 3.07; H2 0.69 -0.04 4.40; H3 -0.03 -1.39 2.52; H4 -1.41 0.47 3.25; Si5 1.20 1.43 1.63; H6 2.18 2.28 2.37; H7 0.14 2.46 1.15; Si8 2.81 -1.54 1.60; H9 3.21 -0.40 2.50; H10 4.15 -1.97 0.82; H11 2.58 -2.68 2.56; Ti(s) 0.18 2.24 -0.89; Si(s) 2.07 0.61 -0.41; Ti(s) 3.29 -1.60 -0.88; Si(s) 1.61 -3.35 -0.06"}}, "notes": ["In RPBE the reactant lies above the free molecule at this structure, so that method's rates here mean little."], "doubts": ["Some of these results are doubtful; see the notes after them."], "notes_on_the_results": {"doubts": ["On PET-MAD the molecule broke as it landed in 20 of 112 tries, so it probably also has a faster way to split than this one."]}, "run_times": ["a search for a fragment's poses with the learned potential PET-MAD (83 atoms): 1,193 s on 16 vCPUs (AMD EPYC).", "a search for a step's saddles with the learned potential PET-MAD (83 atoms): 1,374 s on 16 vCPUs (AMD EPYC).", "rev-vdW-DF2 search for a saddle and its ends in our DFT code, with the learned potential PET-MAD choosing the steps, 2 runs (83 atoms): 245 to 587 s each on 16 vCPUs (AMD EPYC).", "rev-vdW-DF2 relaxation of a slab in our DFT code (72 atoms): 25 s on 16 vCPUs (AMD EPYC).", "rev-vdW-DF2 single point on a slab in our DFT code, with a search for lower electronic states, 3 runs (72 to 83 atoms): 14 to 315 s each on 16 vCPUs (AMD EPYC).", "r²SCAN+rVV10 single point on a slab in our DFT code, with a search for lower electronic states, 2 runs (72 to 83 atoms): 85 to 132 s each on 16 vCPUs (AMD EPYC).", "optB88-vdW single point on a slab in our DFT code, with a search for lower electronic states, 2 runs (72 to 83 atoms): 27 to 44 s each on 16 vCPUs (AMD EPYC).", "RPBE single point on a slab in our DFT code, with a search for lower electronic states, 2 runs (72 to 83 atoms): 19 to 53 s each on 16 vCPUs (AMD EPYC).", "searches for saddles and their ends with a learned potential, and not DFT (83 atoms): 19 s on one shared H100.", "rev-vdW-DF2 force constants of an adsorbate by finite differences in our DFT code, 2 runs (83 atoms): 347 to 459 s each on 16 vCPUs (AMD EPYC)."]}